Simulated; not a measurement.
{"formula": "Tl2HfI6", "space_group": "R-3", "property": "spin–orbit splittings at the band edges", "method": {"name": "r²SCAN with spin–orbit coupling", "program": "dft", "known_error": "In our tests on 11 semiconductors with no atom heavier than tellurium, r²SCAN's split-off energies were typically 5% under the measured ones (in Carrier and Wei, arXiv:cond-mat/0403409), while its gaps are usually too narrow, and its spin splittings have had only one test against measurement (Sakano et al., arXiv:1205.3005)."}, "notes": ["The bands, and so the gap, were made self-consistent with spin–orbit coupling, with no atom moved.", "The crystal has an inversion, which with time reversal keeps every level twofold, so no band's spins are split.", "Coordinates of k are in the reciprocal axes of the conventional cell.", "The remaining notes are on the crystal's structure and ground state.", "The gap of a halide in r²SCAN+rVV10 is typically 25 to 35% too narrow, by our tests.", "With spin–orbit coupling a gap in r²SCAN+rVV10 is usually too narrow, so it needn't be nearer the real one than the gap without."], "caution": "The crystal's structure or ground state is in some doubt; see the notes after the results.", "structure": {"cell": {"a": 8.043, "c": 19.25}, "sites": [["Tl", "6c", 0, 0, 0.2855], ["Hf", "3a", 0, 0, 0], ["I", "18f", 0.0837, 0.3216, 0.085]], "relaxed_in": "r²SCAN+rVV10", "starting_structure": "a calculated one, made by putting other elements into a structure from the Materials Project or the Crystallography Open Database and relaxing it with the learned potential PET-OMat"}, "values": {"r²SCAN_gap_without_the_coupling_eV": 2.39, "r²SCAN_gap_with_the_coupling_eV": 2.16, "valence_top_at": "near k = (0.1, 0.17, 0.22)", "conduction_bottom_at": "Γ", "valence_spin_splitting_meV": 0, "valence_spin_splitting_coefficient_α_eV_Å": 0, "conduction_split_off_energy_eV": 0.19, "conduction_spin_splitting_meV": 0, "conduction_spin_splitting_coefficient_α_eV_Å": 0}, "ground_state": {"method": "r²SCAN+rVV10", "program": "dft", "energy_above_hull_meV_per_atom": 17, "magnetic_order": "none"}, "notes_on_the_results": {"notes": ["Without the coupling, the conduction edge at Γ has three levels within 4.4 meV. With it, the second pair of levels there lies 26 meV higher than the first, and the third 205 meV higher. That fits one threefold level which the crystal field has split, with a split-off energy of 192 meV, though the levels' orbitals weren't examined.", "Without the coupling, the valence edge isn't a threefold level that lies clear of the other bands, so it gets no split-off energy.", "The remaining notes are on the crystal's structure and ground state.", "The crystal's relaxation moved far from the starting structure.", "The crystal lies 17 meV per atom above another structure of this formula, one from Alexandria in space group P2_1/c."]}, "run_times": {"this_property": ["r²SCAN single point, 2 runs (9 atoms): 7 s (3×3×3 k-mesh) and 15 s (5×5×5 k-mesh) on 4 vCPUs (Intel Xeon).", "r²SCAN single point with band energies, 3 runs (9 atoms, 3×3×3 k-mesh): from 14 s (bands at 30 k-points) to 29 s (bands at 47 k-points) on 4 vCPUs (Intel Xeon), summing to 66 s.", "r²SCAN+SOC single point with band energies (9 atoms, 3×3×3 k-mesh, with a search for the band edges over many further k-points): 28 s on 16 vCPUs (Intel Xeon).", "Together these used 13 vCPU-minutes."]}}